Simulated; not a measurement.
{"formula": "Ti2FeAl", "space_group": "P4/mmm", "property": "Bader charges", "method": {"name": "r²SCAN, with Bader's analysis of the density", "program": "our DFT code", "known_error": "In our tests on over 100 crystals, our DFT code's and VASP's mean charges of an element differed by 0.01 e in the median, and by about 0.3 e at most, in perchlorates, where our DFT code's match a calculation with all the electrons."}, "notes": ["A Bader charge is not an oxidation state: in a salt it's usually smaller, and in an alloy it also counts how the atoms share the space.", "Our own script averages the atoms' charges, and gives any maximum of the density on a bond between two like atoms of a non-metal or metalloid to those atoms.", "Electrons between the atoms, as in an electride, count as an atom's unless the density has a maximum there.", "The remaining notes are on the crystal's structure and ground state.", "r²SCAN puts the magnetic metals Cr, Fe and Co too low in energy beside many of their compounds, so one that has been made can seem unstable, most of all where that element is among its competing phases.", "r²SCAN can give a metal moments that are too large, or that the real one lacks, and can choose the wrong order."], "caution": "The crystal's structure or ground state is in some doubt; see the notes after the results.", "structure": {"cell": {"a": 3.118, "c": 6.108}, "sites": [["Ti", "2g", 0, 0, 0.2264], ["Fe", "1c", 0.5, 0.5, 0], ["Al", "1d", 0.5, 0.5, 0.5]], "relaxed_in": "r²SCAN", "starting_structure": "a calculated one from the Alexandria database"}, "values": {"mean_charges_e": {"Ti": 1.06, "Fe": -1.3, "Al": -0.82}, "mean_basin_volumes_Å3": {"Ti": 11.3, "Fe": 17.6, "Al": 19.2}}, "ground_state": {"method": "r²SCAN", "program": "our DFT code", "energy_above_hull_meV_per_atom": 21, "magnetic_order": "ferrimagnetic", "kind_of_order_is_decided_in_this_method": false}, "notes_on_the_results": {"notes": ["The remaining notes are on the crystal's structure and ground state.", "The magnetic order is undecided, since the lowest states are too close to rank with confidence."]}, "run_times": {"this_property": ["Our DFT code, r²SCAN single point with Bader charges (4 atoms, 3,600 k-points, spin-polarised): 39 s on 4 vCPUs (AMD EPYC)."]}}